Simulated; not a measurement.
{"formula": "NbMnCoAl", "space_group": "F-43m", "property": "band gap", "method": {"name": "HSE06, without phonons or spin–orbit coupling, but for the values that name the coupling", "program": "dft", "known_error": "In our tests on eight compounds of Cr, Fe, Co or Ni without moments, HSE06's gap was always wider than the measured one, by 0.5 to 2.3 eV, about as much as it lay above plain r²SCAN's."}, "notes": ["The remaining notes are on the crystal's structure and ground state.", "r²SCAN puts the magnetic metals Cr, Fe and Co too low in energy beside many of their compounds, so one that has been made can seem unstable, most of all where that element is among its competing phases."], "structure": {"cell": {"a": 5.909}, "sites": [["Nb", "4a", 0, 0, 0], ["Mn", "4c", 0.25, 0.25, 0.25], ["Co", "4d", 0.75, 0.75, 0.75], ["Al", "4b", 0.5, 0.5, 0.5]], "relaxed_in": "r²SCAN", "starting_structure": "a calculated one from the Open Quantum Materials Database"}, "values": {"band_gap_eV": 1.18, "gap_type": "direct", "valence_top_at": "X", "conduction_bottom_at": "X", "least_direct_gap_eV": 1.18, "band_gap_with_spin_orbit_eV": 1.15}, "ground_state": {"method": "r²SCAN", "program": "dft", "energy_above_hull_meV_per_atom": 108, "band_gap_eV": 0.43, "magnetic_order": "none"}, "notes_on_the_results": {"notes": ["The gap with spin–orbit coupling is HSE06's, less the 0.03 eV that the coupling takes from the gap in r²SCAN on this structure."]}, "run_times": {"this_property": ["HSE06 single point with band energies (4 atoms, 7×7×7 k-mesh, bands at 4 k-points): 13 s on 16 vCPUs (AMD EPYC).", "r²SCAN+SOC single point with band energies (4 atoms, 7×7×7 k-mesh, with a search for the band edges over many further k-points): 19 s on 4 vCPUs (AMD EPYC).", "Together these used 4.7 vCPU-minutes.", "Of these, the runs added for a study of the band edges with spin–orbit coupling (methods run: r²SCAN+SOC) used 76 vCPU-seconds.", "A calculation may also rest on runs that weren't added for it."]}}